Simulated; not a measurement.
{"formula": "Ca3Ga4Ge4", "space_group": "C2/m", "property": "relaxed structure and formation energy", "method": {"name": "r²SCAN", "program": "dft", "known_error": "On alloys and other crystals with few anions or none in our tests, it missed measured formation enthalpies by 0.05 eV per atom and volumes by 1.5% on average. Its competing phases and elements may have used any of our builds. Put on one zero, their energies agreed within 0.13 meV per atom in nine of ten, but about one magnetic run in fifty ended in another state."}, "notes": ["The hull is built from a list of measured and predicted phases of these elements, in the same method. Most of those were relaxed by a learned potential and then loosely by DFT, which in a few left the potential's cell as it was.", "The states at the Fermi level are averaged over about 0.1 eV.", "A label such as Ca1 counts that element's sites, in the structure's order.", "The formation energy is relative to fcc Ca, α-Ga and diamond Ge.", "Our list of phases has no other structure of this formula, so none was compared."], "values": {"formation_energy_eV_per_atom": -0.438, "energy_above_hull_meV_per_atom": 85, "cohesive_energy_eV_per_atom": 3.45, "band_gap_eV": 0.0, "states_at_fermi_level_per_eV_per_atom": 0.25, "unenhanced_sommerfeld_coefficient_mJ_per_K2_per_mol_of_atoms": 0.6, "density_g_per_cm3": 4.76, "volume_Å3_per_atom": 21.89, "magnetic_order": "none", "dimensions_of_bonding": 3, "is_polar": false, "nearest_neighbours_Å": {"Ge–Ge": 2.49, "Ga–Ge": 2.5, "Ca–Ge": 3.03, "Ca–Ga": 3.04}, "neighbours": {"Ca1": "2 Ga at 3.04 Å and 4 Ge at 3.07 Å [4 more Ge at 3.67 Å]", "Ca2": "6 Ge at 3.03 to 3.61 Å and 5 Ga (2 at 3.10, 2 at 3.30 and 1 at 3.51 Å) [1 more Ge at 4.05 Å]", "Ga1": "3 Ge at 2.50 Å and 3 Ca (1 at 3.04 and 2 at 3.10 Å)", "Ga2": "4 Ge (2 at 2.56, 1 at 2.66 and 1 at 2.73 Å), 4 Ga (2 at 3.09 and 2 at 3.21 Å) and 3 Ca (2 at 3.30 and 1 at 3.51 Å)", "Ge1": "5 Ga at 2.50 to 2.73 Å and 4 Ca (2 at 3.24 and 2 at 3.54 Å) [1 more Ca at 4.05 Å]", "Ge2": "1 Ge at 2.49 Å, 2 Ga at 2.50 Å and 3 Ca (1 at 3.03 and 2 at 3.07 Å) [3 more Ca at 3.61 to 3.67 Å]"}, "lowest_mixture_of_other_formulas": [{"formula": "CaGaGe", "space_group": "P6_3/mmc", "share_of_atoms": 0.623, "formation_energy_eV_per_atom": -0.619, "structure_is_from": "the Materials Project"}, {"formula": "CaGa2Ge3", "space_group": "Cmc2_1", "share_of_atoms": 0.312, "formation_energy_eV_per_atom": -0.354, "structure_is_by_analogy": true}, {"formula": "CaGa4", "space_group": "I4/mmm", "share_of_atoms": 0.065, "formation_energy_eV_per_atom": -0.422, "structure_is_from": "the Materials Project"}], "energy_above_that_mixture_meV_per_atom": 85}, "structure": {"cell": {"a": 24.834, "b": 4.159, "c": 4.718, "beta": 98.86}, "sites": [["Ca", "2a", 0, 0, 0], ["Ca", "4i", 0.3578, 0, 0.8814], ["Ga", "4i", 0.0941, 0, 0.4962], ["Ga", "4i", 0.2461, 0, 0.2555], ["Ge", "4i", 0.1931, 0, 0.7048], ["Ge", "4i", 0.4523, 0, 0.3705]], "relaxed_in": "r²SCAN", "before_relaxation": {"source": "a calculated one from the Alexandria database", "space_group": "P-1", "cell": {"a": 4.21, "b": 4.729, "c": 12.742, "alpha": 81.57, "beta": 80.49, "gamma": 89.79}, "sites": [["Ca", "1a", 0, 0, 0], ["Ca", "2i", 0.3553, 0.8838, 0.2849], ["Ga", "2i", 0.095, 0.4893, 0.8125], ["Ga", "2i", 0.2435, 0.2543, 0.5084], ["Ge", "2i", 0.1964, 0.7041, 0.6151], ["Ge", "2i", 0.4515, 0.3667, 0.095]]}}, "notes_on_the_results": {"notes": ["DFT reaches this structure both by itself and after a learned potential has taken the relaxation's first steps. No distortion of lower symmetry was looked for, except any that an order of spins or orbitals brings, so the crystal may be unstable against one.", "The crystal's relaxation began in space group P-1 with 11 atoms in the primitive cell, and ended within 0.03 Å of the higher symmetry of space group C2/m.", "No moments survive from a start with parallel spins.", "Its electrons could fill whole bands, but these overlap the next by at least 1.12 eV."]}, "run_times": {"relaxation_and_ground_state": ["The learned potential PET-MAD, first guess at the structure, which DFT may not use (11 atoms): 9 s on 4 vCPUs (AMD EPYC).", "r²SCAN single point, 2 runs (11 atoms, 50 k-points, spin-polarised): 20 to 24 s each on 4 vCPUs (AMD EPYC).", "r²SCAN single point, 2 runs (11 atoms, 168 k-points, light settings): 8 s and 13 s (spin-polarised) on 16 vCPUs (AMD EPYC).", "r²SCAN relaxation, 3 runs (11 atoms): from 14 s (72 k-points, 5 steps) to 37 s (432 k-points, 5 steps) on 16 vCPUs (AMD EPYC), summing to 78 s.", "r²SCAN single point with band energies (11 atoms, 210 k-points, bands at 514 k-points): 31 s on 16 vCPUs (AMD EPYC).", "Together these used 38 vCPU-minutes."]}}